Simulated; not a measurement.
{"step": "HfCl3* → HfCl2* + Cl*", "face": "HfN(100)", "about": "Part of a network of reactions for the thermal atomic layer deposition of HfN on itself. The slab was cut from the crystal at rev-vdW-DF2's lattice (a = 4.529 Å), and is 6.9 Å thick, with its lowest 50% of atoms held and Hf and N outermost. In rev-vdW-DF2 it had the lowest surface energy of 6 endings with the film's own formula, of 6 low-index faces that aren't polar, each in its smallest cell. In rev-vdW-DF2's tests of this slab with Cl, CO and an adatom, a finer k-mesh than the energies' moved an energy of adsorption by up to 0.02 eV (1.1%), a wider cell (where the site was the same) by 0.01 eV (0.6%), and more held layers by 0.07 eV (3.0%), where the percentages are of those energies' mean size. Its low work function can bring the program's warning of density in the vacuum, but 7.5 Å more vacuum moved the energies of NH₃, NH₂ and Br by at most 0.001 eV (0.1% of their binding). Vibrations are taken on a rigid slab, so by the reduced mass the stretch of a bond to one of its N, other than H's, can be a quarter or more too low.", "method": "Plane-wave PAW DFT in our DFT code. rev-vdW-DF2 made the structures and vibrations, from starts that learned potentials proposed, and r²SCAN+rVV10, optB88-vdW and RPBE are single points on those structures. optB88-vdW is close kin to rev-vdW-DF2, so their agreement shows little, and RPBE has no dispersion, so it binds large fragments too weakly. A star marks what is adsorbed. Each fragment is alone in its cell on a clean face, where a film that grows is crowded and rough. Energies are electronic, with no zero-point energy unless they say so. The slab is Hf40N40, with its lowest 40 atoms held, in a cell of 1.03 nm² by 22.5 Å, with a dipole correction. Its k-mesh is 2×2 shifted for structures and 3×3 for energies, which are extrapolated from a Gaussian smearing of 0.2 eV. Each energy had a search for lower electronic states. rev-vdW-DF2's also tested for a magnet, and the other methods have spin only where it found one. Wavenumbers are with the slab held still, so by the reduced mass the stretch of a bond to one of its atoms is too low, by up to about half where that atom is much the lighter. Reactants and products are each at their lowest found, and apart, from runs that aren't among those timed here. Atoms count as bonded within 1.22 times the sum of their covalent radii plus 0.1 Å, and hollows of different stacking aren't told apart.", "search": "The learned potential PET-MAD began 18 scans and 40 guesses with the bonds half made, and refined the lowest, which it also tried at 24 other places. Another learned potential climbed from 32 copies of the lowest tops. DFT tried 1 of the lowest paths, and a lower one may exist. Moves between sites and conformers are taken to be faster than the step. One calculator jumped between all these structures, which is the likely cause of any warning on its trajectory's energy.", "known_errors": ["Against 15 barriers of small molecules on Ru, Rh, Ir and NiAl, derived from measurements (three are those of functionals that match molecular beams, one of them RPBE), the mean absolute error was 0.41 eV (46% of the mean size) in rev-vdW-DF2, 0.50 (55%) in r²SCAN+rVV10, 0.35 (39%) in optB88-vdW and 0.16 (18%) in RPBE. On average rev-vdW-DF2 put the 7 from the gas 0.56 eV (77%) too low, the 5 splittings on the surface 0.29 eV (31%) too low and the 3 recombinations 0.28 eV (22%) too high. In rev-vdW-DF2, 29 differences between them of over 0.2 eV (0.87 on average) were 58% off, and 86% had the right sign. So rev-vdW-DF2 missed our pass mark (0.2 eV and 25%, with differences under 50% off and 85% right in sign). RPBE met it. Trends between faces are barely tested. No measured case had a halogen, a precursor or a large ligand, or was on Mo or a silicide.", "In all 26 whole reactions that were checked against tabulated enthalpies (of metal halides, carbonyls and RuO₄), all four methods put the way from the gaseous precursor to the film too far uphill, by a mean 1.6 to 1.9 eV a molecule (47% to 57% of the mean size). Their spread doesn't show this error, and how it's shared among the steps is unknown.", "A random 162 steps were searched again on PET-MAD alone, about three times as hard and from another seed. In rev-vdW-DF2 its top was over 0.1 eV lower (about 14% of a typical barrier) in 24, and that much higher in 11. Only 10 of the lower ones were converged saddles that lead to the products, and those were at most 0.5 eV lower.", "As a test of the program alone, VASP made r²SCAN+rVV10 single points on the same structures for 1099 steps of smaller fragments without spin. Its barriers differed from our DFT code's by a mean 0.004 eV (0.6% of their mean size), and by at most 0.03."], "outcome": "The top is a saddle that was converged on DFT's forces, with a negative curvature along its mode. DFT relaxations from its two sides gave the structures before and after it. Those could stop at 0.05 eV/Å, so either may be a shelf and no true minimum.", "top_above_the_reactants_eV": {"rev-vdW-DF2": 0.38, "r²SCAN+rVV10": 0.46, "optB88-vdW": 0.33, "RPBE": 0.38, "range": "0.13 eV, 34% of their mean size (0.13 eV without RPBE)"}, "reaction_energy_eV": {"rev-vdW-DF2": -0.12, "r²SCAN+rVV10": -0.12, "optB88-vdW": -0.18, "RPBE": -0.29, "range": "0.17 eV, 96% of their mean size (0.06 eV without RPBE)", "signs": "agree"}, "rates": {"about": "By transition-state theory, at kT/h over the highest in free energy of the top and the two sides, with no tunnelling, diffusion or count of equivalent paths. Where two fragments meet, a constant is per site, and is to be multiplied by both coverages. The adsorbate's atoms vibrate harmonically on a rigid slab, with imaginary modes and those under 50 cm⁻¹ raised to that, which understates the entropy of what is loosely bound.", "°C": [200, 300, 400], "forward": {"rev-vdW-DF2_zero_point_change_to_the_top_eV": -0.01, "rev-vdW-DF2_prefactor_over_the_top_at_300_°C_per_s": "3.1e+12", "log10_rate_constant_per_s": {"rev-vdW-DF2": [8.5, 9.2, 9.7], "r²SCAN+rVV10": [7.7, 8.6, 9.2], "optB88-vdW": [9.0, 9.6, 10.1], "RPBE": [8.5, 9.2, 9.7], "range": [1.3, 1.0, 0.9], "range_without_RPBE": [1.3, 1.0, 0.9]}}, "backward": {"rev-vdW-DF2_zero_point_change_to_the_top_eV": 0.0, "rev-vdW-DF2_prefactor_over_the_top_at_300_°C_per_s": "1.3e+12", "log10_rate_constant_per_s": {"rev-vdW-DF2": [6.8, 7.8, 8.4], "r²SCAN+rVV10": [6.0, 7.1, 7.9], "optB88-vdW": [6.7, 7.7, 8.3], "RPBE": [5.0, 6.3, 7.1], "range": [1.8, 1.5, 1.3], "range_without_RPBE": [0.8, 0.7, 0.5]}}}, "in_rev-vdW-DF2": {"apart": {"HfCl3*": "Hf to 4 Hf and 1 N; Cl to 1 Hf (×3)", "HfCl2*": "Hf to 4 Hf and 1 N; Cl to 1 Hf (×2)", "Cl*": "Cl to 1 Hf"}, "along_the_path": {"before": {"eV_against_the_top_on_the_structures_mesh": -0.33, "parting_Hf1–Cl4_Å": 2.6, "bonded": "Hf to 4 Hf and 1 N; Cl to 1 Hf (×3)"}, "top": {"eV_against_the_top_on_the_structures_mesh": 0.0, "parting_Hf1–Cl4_Å": 3.42, "bonded": "Hf to 4 Hf and 1 N; Cl to 1 Hf (×3)"}, "after": {"eV_against_the_top_on_the_structures_mesh": -0.38, "parting_Hf1–Cl4_Å": 5.15, "bonded": "Hf to 4 Hf and 1 N; Cl to 1 Hf (×3)"}}, "at_the_top": {"bonds_to_the_slab_Å": {"Hf1–N(s)": [2.08], "Hf1–Hf(s)": [3.03, 3.12, 3.13, 3.16], "Cl2–Hf(s)": [2.66], "Cl3–Hf(s)": [2.64], "Cl4–Hf(s)": [2.6]}, "own_bonds_Å": {"Hf1–Cl2": 2.45, "Hf1–Cl3": 2.46}, "bader_charge_e": -0.94, "bader_charges_e": {"Hf1": 1.23, "Cl2": -0.71, "Cl3": -0.71, "Cl4": -0.74}, "work_function_eV": {"clean": 2.87, "with_it": 3.79}, "d_band_centre_of_the_bonded_atoms_when_clean_eV": 1.44, "largest_move_of_a_slab_atom_Å": 0.21, "wavenumbers_cm-1": "64i 62 72 84 98 114 157 164 171 221 280 292", "structure_Å": "Hf1 0.00 0.00 2.06; Cl2 -2.10 1.14 2.62; Cl3 2.16 -1.05 2.59; Cl4 2.14 2.65 2.39; Hf(s) -1.01 -1.98 -0.01; Hf(s) 1.10 2.18 0.05; Hf(s) -2.03 1.14 -0.03; Hf(s) 2.10 -0.94 -0.05; N(s) 0.04 0.11 -0.01"}}, "run_times": ["a search for a fragment's poses with the learned potential PET-MAD (84 atoms): 426 s on 16 vCPUs (Intel Xeon).", "a search for a step's saddles with the learned potential PET-MAD (84 atoms): 961 s on 16 vCPUs (Intel Xeon).", "rev-vdW-DF2 search for a saddle and its ends in our DFT code, with the learned potential PET-MAD choosing the steps (84 atoms): 1,318 s on 16 vCPUs (Intel Xeon).", "rev-vdW-DF2 relaxation of a slab in our DFT code (80 atoms): 41 s on 16 vCPUs (AMD EPYC).", "rev-vdW-DF2 single point on a slab in our DFT code, with a search for lower electronic states, 3 runs (80 to 84 atoms): 29 to 1,514 s each on 16 vCPUs (AMD EPYC, Intel Xeon).", "r²SCAN+rVV10 single point on a slab in our DFT code, with a search for lower electronic states, 2 runs (80 to 84 atoms): 329 to 399 s each on 16 vCPUs (Intel Xeon).", "optB88-vdW single point on a slab in our DFT code, with a search for lower electronic states, 2 runs (80 to 84 atoms): 117 to 164 s each on 16 vCPUs (AMD EPYC, Intel Xeon).", "RPBE single point on a slab in our DFT code, with a search for lower electronic states, 2 runs (80 to 84 atoms): 51 to 52 s each on 16 vCPUs (AMD EPYC).", "searches for saddles and their ends with a learned potential, and not DFT (84 atoms): 19 s on one shared H100.", "rev-vdW-DF2 force constants of an adsorbate by finite differences in our DFT code (84 atoms): 360 s on 16 vCPUs (AMD EPYC)."]}